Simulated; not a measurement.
{"formula": "Ga2SbP", "space_group": "P-4m2", "property": "effective masses", "method": {"name": "r²SCAN+rVV10 without spin–orbit coupling or phonons, as the bare bands' conductivity masses, averaged over each edge's carriers at 300 K", "program": "The DFT code and BoltzTraP2 26.3.1", "known_error": "In our tests against HSE06 with spin–orbit coupling, r²SCAN's mean masses were 8% off for the electrons of 12 semiconductors and 13% off for the holes of nine, which were mostly too light."}, "notes": ["A carrier's mass is the harmonic mean over directions.", "The distance to the next band is the least at one k-point, among the states within 0.1 eV of the edge.", "Spin–orbit coupling on its heavy atoms can change the masses markedly.", "Spin–orbit coupling splits a degenerate valence top, and can make the holes' density-of-states mass lighter.", "The remaining notes are on the crystal's structure and ground state.", "With spin–orbit coupling a gap in r²SCAN+rVV10 is usually too narrow, so it needn't be nearer the real one than the gap without."], "caution": "The crystal's structure or ground state is in some doubt; see the notes after the results.", "values": {"electron_mass_mₑ": 0.12, "electron_masses_by_direction_mₑ": {"in the ab plane": 0.11, "along c": 0.13}, "electron_density_of_states_mass_mₑ": 0.11, "effective_density_of_conduction_states_at_300_K_per_cm3": 9.3e+17, "conduction_bottom_at": "Γ", "distance_to_the_next_conduction_band_eV": 0.58, "hole_mass_mₑ": 0.26, "hole_masses_by_direction_mₑ": {"in the ab plane": 0.23, "along c": 0.36}, "hole_density_of_states_mass_mₑ": 0.7, "effective_density_of_valence_states_at_300_K_per_cm3": 1.5e+19, "valence_top_at": "Γ", "distance_to_the_next_valence_band_eV": 0.0}, "structure": {"cell": {"a": 4.075, "c": 5.787}, "sites": [["Ga", "2g", 0, 0.5, 0.2761], ["Sb", "1a", 0, 0, 0], ["P", "1c", 0.5, 0.5, 0.5]], "relaxed_in": "r²SCAN+rVV10", "starting_structure": "a calculated one from the Open Quantum Materials Database"}, "ground_state": {"method": "r²SCAN+rVV10", "program": "dft", "energy_above_hull_meV_per_atom": 77, "magnetic_order": "none"}, "notes_on_the_results": {"notes": ["Two bands meet at the valence top.", "The remaining notes are on the crystal's structure and ground state.", "In r²SCAN+rVV10, a gap as narrow as this crystal's is often half the real one, or less."]}, "run_times": {"this_property": ["r²SCAN+rVV10 single point with band energies, 6 runs (4 atoms, 256 k-points): from 9 s (bands at 60 k-points) to 19 s (bands at 320 k-points) on 4 vCPUs (AMD EPYC), summing to 86 s.", "BoltzTraP2, band interpolation and Boltzmann transport (4 atoms, 4 bands, 683 irreducible k-points): 28 s on 4 vCPUs (Intel Xeon).", "Together these used 7.6 vCPU-minutes."]}}